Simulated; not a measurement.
{"formula": "MnFeSi2", "space_group": "Fm-3m", "property": "relaxed structure and formation energy", "method": {"name": "r²SCAN", "program": "dft", "known_error": "On magnetic metals in our tests, it missed measured formation enthalpies by 0.08 eV per atom and volumes by 2% on average. Its competing phases and elements may have used any of our builds. Put on one zero, their energies agreed within 0.13 meV per atom in nine of ten, but about one magnetic run in fifty ended in another state."}, "notes": ["A learned potential took the relaxation's first steps, and DFT finished it. No distortion of lower symmetry was looked for, except any that an order of spins or orbitals brings, so the crystal may be unstable against one.", "The hull is built from a list of measured and predicted phases of these elements, in the same method. Most of those were relaxed by a learned potential and then loosely by DFT, which in a few left the potential's cell as it was.", "In our tests the cohesive energies of 22 transition metals missed by 0.4 eV per atom on average, and a compound carries its elements' errors in proportion.", "The states at the Fermi level are averaged over about 0.1 eV.", "The formation energy is relative to antiferromagnetic δ-Mn (lower in r²SCAN than its usual form), ferromagnetic bcc Fe and diamond Si.", "r²SCAN puts the magnetic metals Cr, Fe and Co too low in energy beside many of their compounds, so one that has been made can seem unstable, most of all where that element is among its competing phases. In our tests, the formation energies of CoSb, Co₂P, Zr₂Co, HfCo₂, FeGe, FeSi and Cr₃Si lay about 0.1 to 0.2 eV per atom above measured ones, but those of Pt's alloys with Cr or Fe (CrPt₃, FePt, FePt₃ and Fe₃Pt) lay about as far below."], "caution": "Some of these results are doubtful; see the notes after them.", "values": {"formation_energy_eV_per_atom": -0.201, "energy_above_hull_meV_per_atom": 131, "cohesive_energy_eV_per_atom": 4.51, "band_gap_eV": 0.0, "states_at_fermi_level_per_eV_per_atom": 0.56, "unenhanced_sommerfeld_coefficient_mJ_per_K2_per_mol_of_atoms": 1.31, "density_g_per_cm3": 6.7, "volume_Å3_per_atom": 10.34, "magnetic_order": "ferromagnetic", "kind_of_order_is_decided_in_this_method": true, "net_moment_μB_per_formula_unit": 0.48, "dimensions_of_bonding": 3, "is_polar": false, "nearest_neighbours_Å": {"Fe–Si": 2.38, "Mn–Si": 2.38}, "neighbours": {"Mn": "8 Si at 2.38 Å and 6 Fe at 2.75 Å", "Fe": "8 Si at 2.38 Å and 6 Mn at 2.75 Å", "Si": "4 Mn at 2.38 Å, 4 Fe at 2.38 Å and 6 Si at 2.75 Å"}, "shortest_distances_of_other_pairs_Å": {"Mn–Mn": 3.88, "Fe–Fe": 3.88}, "lowest_mixture_of_other_formulas": [{"formula": "FeSi2", "space_group": "Cmce", "share_of_atoms": 0.429, "formation_energy_eV_per_atom": -0.284, "structure_is_from": "the Materials Project"}, {"formula": "Mn3Fe2Si3", "space_group": "P6_3/mcm", "share_of_atoms": 0.429, "formation_energy_eV_per_atom": -0.366, "structure_is_from": "OQMD"}, {"formula": "Mn5Si3", "space_group": "P6_3/mcm", "share_of_atoms": 0.143, "formation_energy_eV_per_atom": -0.378, "structure_is_from": "the Materials Project"}], "energy_above_that_mixture_meV_per_atom": 131}, "structure": {"cell": {"a": 5.49}, "sites": [["Mn", "4a", 0, 0, 0], ["Fe", "4b", 0.5, 0.5, 0.5], ["Si", "8c", 0.25, 0.25, 0.25]], "relaxed_in": "r²SCAN", "before_relaxation": {"source": "a calculated one from the Alexandria database", "space_group": "Fm-3m", "cell": {"a": 5.551}, "sites": [["Mn", "4a", 0, 0, 0], ["Fe", "4b", 0.5, 0.5, 0.5], ["Si", "8c", 0.25, 0.25, 0.25]]}}, "notes_on_the_results": {"notes": ["Another structure of this formula, one from the Materials Project in space group P2_1, lies 94 meV per atom below the crystal. That structure has a formation energy of −0.295 eV per atom and 11.4 Å³ per atom, and is listed with 8 atoms in its primitive cell. On its own mesh of k-points, that structure's gap is zero in r²SCAN.", "DFT often gives a metal weak moments that the real one lacks, so this one's may not be real."]}, "run_times": {"relaxation_and_ground_state": ["The learned potential PET-OMat, first guess at the structure, which DFT may not use (4 atoms): 10 s on 4 vCPUs (AMD EPYC).", "r²SCAN single point, 16 runs: from 3 s (4 atoms, 9×9×9 k-mesh, light settings) to 23 s (16 atoms, 256 k-points, spin-polarised, light settings) on 4 vCPUs, summing to 2.1 min.", "r²SCAN single point (8 atoms, 1,323 k-points, spin-polarised): 8 s on 16 vCPUs (AMD EPYC).", "r²SCAN relaxation, 2 runs (4 atoms): 10 s (1,024 k-points, spin-polarised, 4 steps) and 11 s (17×17×17 k-mesh, 5 steps) on 4 vCPUs.", "r²SCAN relaxation, 3 runs (spin-polarised): from 6 s (4 atoms, 17×17×17 k-mesh, 2 steps) to 22 s (8 atoms, 500 k-points, 8 steps) on 16 vCPUs (AMD EPYC), summing to 42 s.", "r²SCAN single point with band energies (4 atoms, 17×17×17 k-mesh, bands at 177 k-points, spin-polarised): 8 s on 4 vCPUs (Intel Xeon).", "Together these used 24 vCPU-minutes."]}}